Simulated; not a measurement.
{"formula": "C8H5BrO3", "space_group": "P2_1/c", "property": "electric field gradients and quadrupole couplings", "method": {"name": "r²SCAN+rVV10", "program": "dft", "known_error": "In our tests on 74 crystals, 83 quadrupole couplings of various elements lay typically 10% from the measured ones, and within 25% four times in five, though small ones can be far off."}, "notes": ["The gradients are for atoms at rest. Vzz is the tensor's principal value of largest size. A coupling is the size of eQVzz/h, for the isotope's tabulated quadrupole moment Q (Stone, IAEA, INDC(NDS)-0833, 2021). A site's number counts its element's sites in the structure's order.", "Our tests had no ²H. Where water or a CH₃, NH₃ or NH₄ group turns, a measured coupling is an average, and can be far smaller.", "The remaining notes are on the crystal's structure and ground state.", "In a crystal of molecules, the gap in r²SCAN+rVV10 was typically 35 to 45% narrower than by G₀W₀ in our tests."], "values": {"sites": {"C1": {"Vzz_1e21_V_per_m2": 1.56, "asymmetry": 0.22}, "C2": {"Vzz_1e21_V_per_m2": 3.9, "asymmetry": 0.22}, "C3": {"Vzz_1e21_V_per_m2": -3.59, "asymmetry": 0.49}, "C4": {"Vzz_1e21_V_per_m2": 5.02, "asymmetry": 0.24}, "C5": {"Vzz_1e21_V_per_m2": -2.87, "asymmetry": 0.74}, "C6": {"Vzz_1e21_V_per_m2": 1.34, "asymmetry": 0.34}, "C7": {"Vzz_1e21_V_per_m2": 3.69, "asymmetry": 0.2}, "C8": {"Vzz_1e21_V_per_m2": 5.2, "asymmetry": 0.32}, "H1": {"Vzz_1e21_V_per_m2": 2.76, "asymmetry": 0.04, "isotope": "2H", "quadrupole_coupling_size_MHz": 0.19, "highest_NQR_line_MHz": 0.145}, "H2": {"Vzz_1e21_V_per_m2": 2.79, "asymmetry": 0.15, "isotope": "2H", "quadrupole_coupling_size_MHz": 0.193, "highest_NQR_line_MHz": 0.152}, "H3": {"Vzz_1e21_V_per_m2": 2.45, "asymmetry": 0.04, "isotope": "2H", "quadrupole_coupling_size_MHz": 0.169, "highest_NQR_line_MHz": 0.128}, "H4": {"Vzz_1e21_V_per_m2": 2.69, "asymmetry": 0.06, "isotope": "2H", "quadrupole_coupling_size_MHz": 0.186, "highest_NQR_line_MHz": 0.142}, "H5": {"Vzz_1e21_V_per_m2": 2.53, "asymmetry": 0.05, "isotope": "2H", "quadrupole_coupling_size_MHz": 0.175, "highest_NQR_line_MHz": 0.133}, "O1": {"Vzz_1e21_V_per_m2": 13.5, "asymmetry": 0.41, "isotope": "17O", "quadrupole_coupling_size_MHz": 8.35, "highest_NQR_line_MHz": 2.43}, "O2": {"Vzz_1e21_V_per_m2": -18.3, "asymmetry": 0.33, "isotope": "17O", "quadrupole_coupling_size_MHz": 11.3, "highest_NQR_line_MHz": 3.32}, "O3": {"Vzz_1e21_V_per_m2": -15.5, "asymmetry": 0.1, "isotope": "17O", "quadrupole_coupling_size_MHz": 9.6, "highest_NQR_line_MHz": 2.87}, "Br": {"Vzz_1e21_V_per_m2": 77.8, "asymmetry": 0.09, "Vzz_axis": "towards a neighbouring C", "isotope": "79Br", "quadrupole_coupling_size_MHz": 581, "highest_NQR_line_MHz": 291}}}, "structure": {"cell": {"a": 7.408, "b": 3.861, "c": 25.715, "beta": 101.52}, "sites": [["C", "4e", 0.0266, 0.1101, 0.3715], ["C", "4e", 0.0393, 0.7049, 0.0833], ["C", "4e", 0.0843, 0.0942, 0.6676], ["C", "4e", 0.2076, 0.2313, 0.3644], ["C", "4e", 0.212, 0.5997, 0.0766], ["C", "4e", 0.2627, 0.1923, 0.661], ["C", "4e", 0.3246, 0.0967, 0.615], ["C", "4e", 0.379, 0.1019, 0.2014], ["H", "4e", 0.048, 0.1358, 0.9461], ["H", "4e", 0.1181, 0.1708, 0.2329], ["H", "4e", 0.2571, 0.1196, 0.3303], ["H", "4e", 0.459, 0.1848, 0.6098], ["H", "4e", 0.5131, 0.0196, 0.1934], ["O", "4e", 0.0192, 0.193, 0.7098], ["O", "4e", 0.2995, 0.0554, 0.8932], ["O", "4e", 0.3319, 0.0148, 0.243], ["Br", "4e", 0.2949, 0.7369, 0.0147]], "relaxed_in": "r²SCAN+rVV10", "starting_structure": "a measured one from the Crystallography Open Database"}, "ground_state": {"method": "r²SCAN+rVV10", "program": "dft", "energy_above_hull_meV_per_atom": 284, "magnetic_order": "none"}, "notes_on_the_results": {"notes": ["Among the atoms of Br, Vzz lies along 2 different directions.", "By Löwdin's projections, Br's p orbital along the axis of Vzz holds 1.17 electrons, and the two across it 1.94 each on average. These counts move charge from anions to cations, so they compare only between sites with like neighbours, and to about 0.03 electron. In our tests such counts followed large changes of a gradient, but not always those of about 10%.", "The remaining notes are on the crystal's structure and ground state.", "Its volume ends 5% smaller than in the measured structure from which it began. The calculation leaves out thermal and zero-point expansion."]}, "run_times": {"this_property": ["r²SCAN+rVV10 single point with electric field gradients (68 atoms, 56 k-points): 32 s on 16 vCPUs (Intel Xeon).", "r²SCAN+rVV10 single point (68 atoms, 56 k-points): 77 s on 16 vCPUs (Intel Xeon).", "Together these used 29 vCPU-minutes."]}}